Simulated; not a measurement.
{"formula": "Nd2MgPtO6", "space_group": "P2_1/c", "property": "Bader charges", "method": {"name": "r²SCAN, with Bader's analysis of the density", "program": "our DFT code", "known_error": "In our tests on ten compounds of lanthanides with 4f in the core, our DFT code's charge on the lanthanide was 0.03 to 0.08 e higher than VASP's, and no other element's differed by more."}, "notes": ["A Bader charge is not an oxidation state: in a salt it's usually smaller, and in an alloy it also counts how the atoms share the space.", "Our own script averages the atoms' charges, and gives any maximum of the density on a bond between two like atoms of a non-metal or metalloid to those atoms.", "The values leave out spin–orbit coupling.", "The remaining notes are on the crystal's structure and ground state.", "Nd is calculated as trivalent, with its 4f electrons held in the core, so their moment and levels are left out. Its PAW file is pslibrary's, regenerated with an added f projector that was set by agreement with VASP.", "The gap in r²SCAN is usually too narrow, but the 4f levels that are left out, above all Pr's and Tb's, can really lie inside a wide gap, and make the real one narrower still.", "With spin–orbit coupling a gap in r²SCAN is usually too narrow, so it needn't be nearer the real one than the gap without.", "The ground state's values with spin–orbit coupling are our DFT code's without it, plus the changes that VASP finds in r²SCAN, since our DFT code can't add it with our PAW files that hold 4f electrons in the core."], "caution": "The crystal's structure or ground state is in some doubt; see the notes after the results.", "structure": {"cell": {"a": 5.471, "b": 5.693, "c": 9.537, "beta": 124.86}, "sites": [["Nd", "4e", 0.265, 0.0596, 0.7496], ["Mg", "2a", 0, 0, 0], ["Pt", "2d", 0.5, 0, 0.5], ["O", "4e", 0.1575, 0.0272, 0.2517], ["O", "4e", 0.2522, 0.7019, 0.0491], ["O", "4e", 0.3524, 0.2062, 0.0498]], "relaxed_in": "r²SCAN", "starting_structure": "a calculated one from the Materials Project"}, "values": {"mean_charges_e": {"Nd": 2.21, "Mg": 1.76, "Pt": 1.54, "O": -1.29}, "mean_basin_volumes_Å3": {"Nd": 15.8, "Mg": 4.4, "Pt": 12.0, "O": 12.3}}, "ground_state": {"method": "r²SCAN", "program": "our DFT code", "energy_above_hull_meV_per_atom": 0, "magnetic_order_without_4f_moments": "none"}, "notes_on_the_results": {"notes": ["The remaining notes are on the crystal's structure and ground state.", "The ground state's band edges weren't searched for again with spin–orbit coupling, so its gap with that may be too wide."]}, "run_times": {"this_property": ["Our DFT code, r²SCAN single point with Bader charges (20 atoms, 150 k-points): 10 s on 16 vCPUs (Intel Xeon)."]}}